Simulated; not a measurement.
{"formula": "Cs3YSc2Te6", "space_group": "C2/m", "property": "spin–orbit splittings at the band edges", "method": {"name": "r²SCAN with spin–orbit coupling", "program": "dft", "known_error": "In our tests on 11 semiconductors with no atom heavier than tellurium, r²SCAN's split-off energies were typically 5% under the measured ones (in Carrier and Wei, arXiv:cond-mat/0403409), while its gaps are usually too narrow, and its spin splittings have had only one test against measurement (Sakano et al., arXiv:1205.3005)."}, "notes": ["The bands, and so the gap, were made self-consistent with spin–orbit coupling, with no atom moved.", "The crystal has an inversion, which with time reversal keeps every level twofold, so no band's spins are split.", "Coordinates of k are in the reciprocal axes of the conventional cell.", "The remaining notes are on the crystal's structure and ground state.", "The gap in r²SCAN+rVV10 is typically 20 to 30% too narrow, by our tests.", "With spin–orbit coupling a gap in r²SCAN+rVV10 is usually too narrow, so it needn't be nearer the real one than the gap without."], "caution": "Some of these results are doubtful; see the notes after them.", "structure": {"cell": {"a": 7.588, "b": 13.14, "c": 9.167, "beta": 106.03}, "sites": [["Cs", "2a", 0, 0, 0], ["Cs", "4g", 0, 0.3377, 0], ["Y", "2d", 0, 0.5, 0.5], ["Sc", "4h", 0, 0.1671, 0.5], ["Te", "4i", 0.2163, 0, 0.6838], ["Te", "8j", 0.2344, 0.3275, 0.6858]], "relaxed_in": "r²SCAN+rVV10", "starting_structure": "a calculated one from the Alexandria database"}, "values": {"r²SCAN_gap_without_the_coupling_eV": 1.26, "r²SCAN_gap_with_the_coupling_eV": 0.98, "valence_top_at": "Γ", "conduction_bottom_at": "zone-boundary point k = (0, 1, 0)", "valence_spin_splitting_meV": 0, "valence_spin_splitting_coefficient_α_eV_Å": 0, "conduction_spin_splitting_meV": 0, "conduction_spin_splitting_coefficient_α_eV_Å": 0}, "ground_state": {"method": "r²SCAN+rVV10", "program": "dft", "energy_above_hull_meV_per_atom": 7, "magnetic_order": "none"}, "notes_on_the_results": {"notes": ["Without the coupling, the valence edge at Γ has three levels within 387 meV. With it, the second pair of levels there lies 234 meV lower than the first, and the third 1.05 eV lower. The closest fit to one threefold level has a split-off energy of 875 meV. That doesn't count as a value, since levels so far apart may be unrelated, and fit by chance.", "Without the coupling, the conduction edge isn't a threefold level that lies clear of the other bands, so it gets no split-off energy."]}, "run_times": {"this_property": ["r²SCAN single point, 2 runs (12 atoms): 16 s (3×3×3 k-mesh) and 43 s (100 k-points) on 4 vCPUs (Intel Xeon).", "r²SCAN single point with band energies, 2 runs (12 atoms, 3×3×3 k-mesh): 12 s (bands at 44 k-points) and 20 s (bands at 77 k-points) on 16 vCPUs (Intel Xeon).", "r²SCAN single point with band energies (12 atoms, 3×3×3 k-mesh, bands at 30 k-points): 36 s on 4 vCPUs (Intel Xeon).", "r²SCAN+SOC single point with band energies (12 atoms, 3×3×3 k-mesh, with a search for the band edges over many further k-points): 10 s on 16 vCPUs (AMD EPYC).", "Together these used 18 vCPU-minutes."]}}